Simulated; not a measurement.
{"guest": "Pd", "face": "TaSi₂(10-12)", "about": "Pd in place of Si, from the face inwards. That bears on whether it gathers at the face of a growing film of TaSi2, or is buried in it. The face was cut from the crystal with a = 4.80, c = 6.59 Å, with Si outermost.", "method": "Plane-wave PAW DFT in VASP 6.6.1, with its usual datasets at 450 eV. rev-vdW-DF2 made the structures, from the proposals of the learned potential PET-MAD. RPBE, BEEF-vdW and r²SCAN+rVV10 are single points on those, with all lengths scaled to each one's own lattice. The face is an ideal one, in a small cell with no other defect, and energies are electronic unless they say otherwise. The slab is Ta24Si52, 10.2 Å thick with its lowest 24 atoms held, in a cell of 1.02 nm² by 23.9 Å. Its k-mesh is 2×2 shifted for structures and 4×3 shifted for energies, which are extrapolated from a Gaussian smearing of 0.2 eV, and have a dipole correction. The slab's runs have no spin, and each state was tested for a magnet from one start in rev-vdW-DF2. As the clean slab relaxed, an atom moved by 0.37 Å from the ideal cut. Against rev-vdW-DF2's, lengths are +0.6% in RPBE, +0.0% in BEEF-vdW, -0.5% in r²SCAN+rVV10. The guest is counted from solid Pd, and the atom that it replaces from solid Si, which needn't be in equilibrium with this compound.", "search": "One Si atom was replaced in each of 4 of its planes. At each site, PET-MAD relaxed 32 starts up to 1.5 Å off the site, and DFT the lowest one or two that stayed within 2.4 Å of it and left the other atoms on theirs. Any structure in which whole planes of the film had slid was set aside, even if lower, since these values are for the unfaulted film. The guest may be lower between the atoms, on top of the face, or where a neighbour has filled the site, none of which is sought here, and nor is any barrier.", "known_errors": ["Our check against measurements, mostly quoted ones, had only lone atoms in pure metals, with no halogen and only two on a lattice site. It added the interstitials' zero-point energies. For the deepest H's energy against the enthalpy of solution in the bulk, in 14 cases (H), rev-vdW-DF2 was off by a mean 0.11 eV (24% of their mean size), and by 21% in the changes between them, which met our mark. The first figure is 42% in RPBE, 52% in BEEF-vdW and 23% in r²SCAN+rVV10. For the face's state against the deepest, beside the enthalpy of segregation, in 15 cases (C, S, Si and H), rev-vdW-DF2 was off by a mean 0.29 eV (23% of their mean size), and by 56% in the changes between them, which missed our mark. The first figure is 25% in RPBE, 25% in BEEF-vdW and 30% in r²SCAN+rVV10. Those on a lattice site were off by 0.70 eV (50%) and 0.75 eV (79%), against measurements that we had marked beforehand as weak.", "In random samples, the differences between a case's states and tops moved by a mean 0.01 eV (1% of their mean size) and at most 0.10 eV, in 174 cases, with two more k-points each way in rev-vdW-DF2. Lone atoms' formation energies then moved by a mean 0.01 eV (1% of their mean size) and at most 0.14 eV, in 171 cases. The Bader charges' grid wasn't tested.", "Our DFT code, a second code with its own datasets, differed on the energies between states and tops by a mean 0.02 eV (1% of their mean size) and at most 0.14 eV, in 122 cases, and in r²SCAN+rVV10 by a mean 0.02 eV (1% of their mean size) and at most 0.15 eV, in 122 cases. It didn't repeat the formation energies.", "On lattice sites, a larger slab moved those differences in rev-vdW-DF2 by a mean 0.11 eV (13% of their mean size) and at most 0.53 eV, in 18 cases, and the formation energies by a mean 0.09 eV (5% of their mean size) and at most 0.59 eV, in 20 cases.", "Between the atoms, a larger slab moved those differences in rev-vdW-DF2 by a mean 0.08 eV (4% of their mean size) and at most 0.37 eV, in 9 cases, and the formation energies by a mean 0.05 eV (4% of their mean size) and at most 0.20 eV, in 9 cases.", "With three times the starts, on the same potential, 1 of 119 states and 1 of 15 tops were new or over 0.05 eV lower."], "sites": [{"site_under_the_outermost_atoms_Å": 0.0, "the_guest_lies": "in the site", "formation_energy_eV": {"rev-vdW-DF2": 1.0, "RPBE": 0.82, "BEEF-vdW": 0.84, "r²SCAN+rVV10": 1.18, "range": "0.36 eV, 38% of their mean size", "signs": "agree"}, "energy_over_that_at_4.2_Å_eV": {"rev-vdW-DF2": -0.18, "RPBE": -0.37, "BEEF-vdW": -0.5, "r²SCAN+rVV10": -0.18, "range": "0.32 eV, 104% of their mean size", "signs": "agree"}, "in_rev-vdW-DF2": {"move_off_the_site_Å": 0.27, "height_over_the_clean_face's_outermost_atoms_Å": 0.25, "nearest_neighbours_Å": {"Si": [2.68, 2.7, 3.19], "Ta": [2.71, 2.78, 2.8]}, "bader_charge_e": -0.58, "largest_move_of_a_film_atom_Å": 0.08, "it_and_its_neighbours_Å": "Pd 0.00 0.00 0.25; Si 0.00 2.11 -1.40; Si -1.21 -0.97 -1.96; Ta 1.19 -1.94 -1.21; Ta 2.39 0.97 -0.78; Ta -2.39 1.00 -0.81; Si -1.13 -2.92 -0.32"}}, {"site_under_the_outermost_atoms_Å": 0.4, "the_guest_lies": "in the site", "formation_energy_eV": {"rev-vdW-DF2": 0.58, "RPBE": 0.39, "BEEF-vdW": 0.42, "r²SCAN+rVV10": 0.69, "range": "0.30 eV, 58% of their mean size", "signs": "agree"}, "energy_over_that_at_4.2_Å_eV": {"rev-vdW-DF2": -0.61, "RPBE": -0.8, "BEEF-vdW": -0.92, "r²SCAN+rVV10": -0.68, "range": "0.31 eV, 41% of their mean size", "signs": "agree"}, "in_rev-vdW-DF2": {"move_off_the_site_Å": 0.22, "height_over_the_clean_face's_outermost_atoms_Å": -0.17, "nearest_neighbours_Å": {"Si": [2.56, 2.67, 3.02], "Ta": [2.73, 2.86, 2.9]}, "bader_charge_e": -0.58, "largest_move_of_a_film_atom_Å": 0.13, "it_and_its_neighbours_Å": "Pd 0.00 0.00 -0.17; Si 1.10 -0.82 -2.34; Si -0.04 2.06 -1.87; Ta -1.31 -1.91 -1.61; Ta 2.39 1.14 -1.25; Ta -2.45 1.12 -1.22; Si 1.13 -2.77 -0.63"}}, {"site_under_the_outermost_atoms_Å": 1.9, "the_guest_lies": "in the site", "formation_energy_eV": {"rev-vdW-DF2": 1.03, "RPBE": 1.05, "BEEF-vdW": 1.19, "r²SCAN+rVV10": 1.21, "range": "0.18 eV, 16% of their mean size", "signs": "agree"}, "energy_over_that_at_4.2_Å_eV": {"rev-vdW-DF2": -0.16, "RPBE": -0.13, "BEEF-vdW": -0.15, "r²SCAN+rVV10": -0.16, "range": "0.03 eV, 20% of their mean size", "signs": "agree"}, "in_rev-vdW-DF2": {"move_off_the_site_Å": 0.09, "height_over_the_clean_face's_outermost_atoms_Å": -1.91, "nearest_neighbours_Å": {"Si": [2.52, 2.55, 2.62, 2.71, 2.83], "Ta": [2.68, 2.72, 2.74, 2.76, 2.9]}, "bader_charge_e": -0.88, "largest_move_of_a_film_atom_Å": 0.15, "it_and_its_neighbours_Å": "Pd 0.00 0.00 -1.91; Si 1.07 1.11 0.08; Si 0.07 -2.08 -0.43; Si -1.19 -1.88 -3.28; Ta -1.30 2.00 -0.68; Si 2.26 1.14 -2.88; Ta 2.40 -1.05 -1.17; Ta 1.19 -0.86 -4.22; Ta -2.46 -1.02 -1.21; Si -2.40 1.14 -2.88; Ta -0.05 2.25 -3.73"}}, {"site_under_the_outermost_atoms_Å": 4.2, "the_guest_lies": "in the site", "formation_energy_eV": {"rev-vdW-DF2": 1.19, "RPBE": 1.19, "BEEF-vdW": 1.34, "r²SCAN+rVV10": 1.37, "range": "0.18 eV, 14% of their mean size", "signs": "agree"}, "in_rev-vdW-DF2": {"move_off_the_site_Å": 0.12, "height_over_the_clean_face's_outermost_atoms_Å": -4.05, "nearest_neighbours_Å": {"Si": [2.5, 2.6, 2.62, 2.63, 2.73], "Ta": [2.72, 2.78, 2.81, 2.85, 2.87]}, "bader_charge_e": -0.84, "largest_move_of_a_film_atom_Å": 0.24, "it_and_its_neighbours_Å": "Pd 0.00 0.00 -4.05; Si 0.04 2.38 -3.27; Si 1.16 -1.84 -5.46; Si -0.07 -2.12 -2.51; Si 2.25 1.00 -4.96; Ta -0.05 0.28 -1.34; Si -2.38 1.00 -4.94; Ta -1.24 -0.88 -6.37; Ta 2.45 -1.14 -3.28; Ta -0.01 2.16 -5.91; Ta -2.51 -1.16 -3.25"}}], "run_times": ["rev-vdW-DF2 single points on a crystal at several volumes in VASP, 3 runs (1 to 9 atoms): 374 to 716 s each on 16 vCPUs (AMD EPYC).", "RPBE single points on a crystal at several volumes in VASP, 3 runs (1 to 9 atoms): 23 to 119 s each on 16 vCPUs (AMD EPYC).", "BEEF-vdW single points on a crystal at several volumes in VASP, 3 runs (1 to 9 atoms): 225 to 758 s each on 16 vCPUs (AMD EPYC, Intel Xeon).", "r²SCAN+rVV10 single points on a crystal at several volumes in VASP, 3 runs (1 to 9 atoms): 84 to 454 s each on 16 vCPUs (AMD EPYC).", "a search with the learned potential PET-MAD, 5 runs (76 atoms): 63 to 94 s each on 16 vCPUs (AMD EPYC).", "rev-vdW-DF2 relaxation of a slab in VASP, with the learned potential PET-MAD choosing the steps, 10 runs (76 atoms): 542 to 952 s each on 16 vCPUs (AMD EPYC, Intel Xeon).", "rev-vdW-DF2 single point on a slab in VASP, with Bader's charges by critic2, 6 runs (76 atoms): 475 to 730 s each on 16 vCPUs (AMD EPYC, Intel Xeon).", "RPBE, BEEF-vdW and r²SCAN+rVV10 single points on a slab in VASP, 5 runs (76 atoms): 1,450 to 2,729 s each on 16 vCPUs (AMD EPYC, Intel Xeon).", "rev-vdW-DF2 test for spin in VASP, 5 runs (76 atoms): 591 to 1,005 s each on 16 vCPUs (AMD EPYC, Intel Xeon)."]}